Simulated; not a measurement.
{"subject": "A step of wet etching: the Si–N bond of Si(NH₂)₃–NHSiH₃, attacked in water by NH₂O⁻, with 3 further water molecules", "context": "The cluster is a free molecule that stands for one site of silicon nitride, with no lattice to hold it. The etchant is met in alkalis with hydroxylamine. Clusters and etchants are crossed systematically, so this needn't be a workable etch, and one step's rate isn't a film's etch rate.", "cluster_smiles": "N[Si:1](N)(N)[NH:2][SiH3]", "etchant_smiles": "[O-:3]N", "numbered_atoms": "1 is the centre, 2 leaves it, and 3 or an atom like it attacks. Protons on N, O, S and halogens are free to move, so the names are of the starting forms.", "total_charge": -1, "method": {"search": "A learned potential (OrbMol-v2), with a correction for the solvent that we fitted to DFT, searched at random for the complexes, intermediates and saddles, with protons passing directly or by way of the other molecules. It kept only paths on which the named etchant breaks the named bond, though a water may bind the centre too, and which leave the cluster's other bonds whole. So an attack by another of the molecules, on another bond or on a capping group may be faster. Most of that search ran on a quicker network that we taught to copy the potential, which then refined the lowest. All structures are closed shells, so no path by way of radicals, or of the solid's own electrons and holes, was searched.", "structures_and_vibrations": "B3LYP-D4 in PySCF, in a C-PCM continuum of water with SMD's radii (but at least 2 Å for metals), then converged the lowest candidates, followed each saddle downhill to both its ends by relaxations in short steps, and gave the vibrations, by differences of its forces. Its basis is def2-SVP on H to F, and def2-TZVP on heavier atoms without the main groups' f functions, with diffuse functions on N, chalcogens and halogens. Every structure, vibration and energy here is from DFT or beyond. ", "energies": "Final energies are single points by PySCF, in the def2-TZVPD basis with density fitting, in SMD's continuum of water at 25 °C, with SMD18's radii for Br and I and at least 2 Å for each metal. Elements past Kr have def2's scalar-relativistic core potentials, and there is no other relativity, no spin–orbit coupling and no counterpoise correction. The second continuum is C-PCM, with 1.2 times the van der Waals radii (1.32 Å for H, and at least 2.4 Å for metals) and no surface tensions. The values in a vacuum are on the same structures. There most ions with two or more negative charges don't bind their last electrons, which only the basis holds in. CCSD(T) is a composite estimate of its basis limit in a vacuum, with ωB97M-V's solvation energy added: Hartree–Fock in quadruple zeta, MP2's correlation extrapolated from triple and quadruple zeta (both by PySCF), and Psi4's DLPNO-CCSD(T) less its local MP2 in triple zeta, with its normal cut-offs, but for a tight one on pairs and looser ones on triples. The bases are jun-cc-pV(n+d)Z for H, B to F and Al to Cl, cc-pwCVnZ for the d block, and aug-cc-pwCVnZ less its highest diffuse shell for the heavier p block, with core potentials from Cu on. The d block's outer cores and the heavier p block's d shells are correlated, and other cores are frozen. On 14 small reactions of ours, the local approximation was 0.014 eV (0.6% of their mean size) from canonical CCSD(T) on average, and at most 0.04 eV (3%), and bound every complex a little too weakly.", "charges_and_bond_orders": "Charges, Wiberg's bond orders (both in intrinsic atomic orbitals) and frontier levels are ωB97M-V's in SMD. Atoms are numbered by their lines in that point's own structure, and angles are in degrees.", "free_energies": "A free energy adds to each method's energy the zero-point and thermal terms of a rigid rotor and harmonic oscillator, with Grimme's free-rotor entropy for soft modes, at 1 mol/L. Each state is the lowest arrangement that was found for it, with no symmetry number or entropy of conformers, so values are for one bond. Changes of conformer and of hydrogen bonds, the moves of protons away from an intermediate's centre or within the reactants' and products' complexes, and a metal's uptake of water are all taken to be fast.", "barriers_and_rates": "The barrier is the largest rise in free energy along the path, from the separate reactants, their complex, or any intermediate that is reached before that rise's top. B3LYP-D4, with estimated thermal terms, judges which minima off the path are so reached. But where such a minimum seemed deep enough to raise the barrier, and its way in lay within about 30 kJ/mol of that top, ωB97M-V at 25 °C settles it for all methods. Every method's barrier is along the path that is lowest by ωB97M-V, which needn't be its own lowest. Rates are Eyring's, with no tunnelling or recrossing. The continuum is that of pure water at 25 °C at every temperature, which is a rough stand-in for a hot or concentrated bath, and its own entropy is counted in the energy. Bringing molecules together costs a gas's entropy here, so a barrier from the separate reactants probably grows too fast with temperature, by roughly 15 kJ/mol in 100 K, and these rates give no reliable activation energy."}, "known_errors": "These calculations missed their check against measurements, in every method. On 31 measured rates of molecules in water, ωB97M-V's barriers are 13 kJ/mol (17%) off on average, which is over a hundredfold in rate. It orders 49 of 53 clearly different pairs of molecules' rates rightly, but its differences are about as far off as the measured ones are large. Against 19 etch rates of Si, Ge and their compounds, each taken as one site's barrier, it's 27 kJ/mol (30%) off, and orders only 16 of 21 clear pairs rightly, so it doesn't predict selectivities. Its 22 activation energies are 30 kJ/mol (51%) too low on average. No molecule tested an oxidation, fluoride's attack on Si, or any bond of Si or Ge but Si–O, and nothing tested HfO₂, ZrO₂, a low-k film or any III–V compound but AlN. For Si–N bonds, ωB97M-V's barriers are 38 kJ/mol (40%) too low on average against six etch rates of silicon nitride, and they wrongly make it faster than silica in dilute HF. In our own tests, three new searches in place of the one, with an earlier and less thorough way of following them up, moved 102 barriers by 4 kJ/mol (6%) on average, 13 of them by over 10, and by at most 26. Converging and vibrating the structures again in a triple-zeta basis on every atom moved 21 smaller cases' barriers by 1.2 kJ/mol (1.4%) on average, and by at most 4. The forces leave out the grid's response. Adding it, on a finer grid, moved 34 structures' free energies by 0.3 kJ/mol on average (0.4% of a typical barrier), and by at most 3.", "separate_reactants": {"about": "The zero of every level is the cluster alone at 1 mol/L, and the etchant together with its waters at 1 mol/L, each in the continuum. The etchant's waters are arranged as in a further search, for forms with fewer hydrogen bonds, whose softer vibrations lower the free energy. ", "cluster": {"centre": "Si2", "centre's_charge": 1.74, "centre's_neighbours": [{"atoms": "Si2–N5", "group": "NH(Si), which leaves", "length_ang": 1.733, "bond_order": 0.74, "charge": -1.2, "hydrogen_bonds_accepted": 0}, {"atoms": "Si2–N1", "group": "NH₂", "length_ang": 1.723, "bond_order": 0.79, "charge": -1.05, "hydrogen_bonds_accepted": 0, "angle_from_the_leaving_atom": 103}, {"atoms": "Si2–N3", "group": "NH₂", "length_ang": 1.719, "bond_order": 0.81, "charge": -1.06, "hydrogen_bonds_accepted": 0, "angle_from_the_leaving_atom": 121}, {"atoms": "Si2–N4", "group": "NH₂", "length_ang": 1.72, "bond_order": 0.81, "charge": -1.05, "hydrogen_bonds_accepted": 0, "angle_from_the_leaving_atom": 104}], "highest_filled_eV": -9.282, "lowest_empty_eV": 0.824}, "etchant_with_its_waters": {"molecules": "H₂NO⁻ + 3 H₂O", "highest_filled_eV": -8.154, "imaginary_modes_counted_as_real_per_cm": ["20i"]}}, "mechanism": "associative: the centre takes a new group, and the bond breaks afterwards", "lowest_path_found": [{"point": "the reactants' complex", "molecules": "Si₂H₁₀N₄ + H₂NO⁻ + 3 H₂O", "free_energy_at_25_C_kJ_per_mol": {"ωB97M-V": 25.0, "PBE0-D3(BJ)": 17.6, "r²SCAN-D4": 18.0, "LC-ωPBE-D3(BJ)": 24.9, "ωB97M-V in C-PCM": 33.1}, "energy_without_thermal_terms_by_ωB97M-V_kJ_per_mol": -46.6, "centre": "Si2", "centre's_charge": 1.74, "centre's_neighbours": [{"atoms": "Si2–N5", "group": "NH(Si), which leaves", "length_ang": 1.716, "bond_order": 0.78, "charge": -1.21, "hydrogen_bonds_accepted": 0}, {"atoms": "Si2–N1", "group": "NH₂", "length_ang": 1.733, "bond_order": 0.77, "charge": -1.03, "hydrogen_bonds_accepted": 1, "angle_from_the_leaving_atom": 116}, {"atoms": "Si2–N3", "group": "NH₂", "length_ang": 1.721, "bond_order": 0.81, "charge": -1.04, "hydrogen_bonds_accepted": 0, "angle_from_the_leaving_atom": 104}, {"atoms": "Si2–N4", "group": "NH₂", "length_ang": 1.736, "bond_order": 0.77, "charge": -1.02, "hydrogen_bonds_accepted": 1, "angle_from_the_leaving_atom": 106}]}, {"point": "saddle 1", "what": "Between the two ends of its descents, Si2–O7 forms.", "unstable_mode_per_cm": "72i", "that_mode_mostly_changes": ["Si2–O7"], "free_energy_at_25_C_kJ_per_mol": {"ωB97M-V": 52.5, "PBE0-D3(BJ)": 54.7, "r²SCAN-D4": 49.5, "LC-ωPBE-D3(BJ)": 57.3, "ωB97M-V in C-PCM": 57.5}, "energy_without_thermal_terms_by_ωB97M-V_kJ_per_mol": -18.4, "centre": "Si2", "centre's_charge": 1.72, "centre's_neighbours": [{"atoms": "Si2–N5", "group": "NH(Si), which leaves", "length_ang": 1.74, "bond_order": 0.72, "charge": -1.19, "hydrogen_bonds_accepted": 0}, {"atoms": "Si2–N1", "group": "NH₂", "length_ang": 1.747, "bond_order": 0.76, "charge": -1.05, "hydrogen_bonds_accepted": 0, "angle_from_the_leaving_atom": 105}, {"atoms": "Si2–N3", "group": "NH₂", "length_ang": 1.751, "bond_order": 0.73, "charge": -1.0, "hydrogen_bonds_accepted": 1, "angle_from_the_leaving_atom": 113}, {"atoms": "Si2–N4", "group": "NH₂", "length_ang": 1.727, "bond_order": 0.8, "charge": -1.04, "hydrogen_bonds_accepted": 0, "angle_from_the_leaving_atom": 116}, {"atoms": "Si2–O7", "group": "O(N)", "length_ang": 2.599, "bond_order": 0.12, "charge": -0.66, "hydrogen_bonds_accepted": 2, "angle_from_the_leaving_atom": 76}]}, {"point": "intermediate 1", "what": "an adduct", "molecules": "Si₂H₁₂N₅O⁻ + 3 H₂O", "free_energy_at_25_C_kJ_per_mol": {"ωB97M-V": 35.5, "PBE0-D3(BJ)": 35.5, "r²SCAN-D4": 33.1, "LC-ωPBE-D3(BJ)": 38.6, "ωB97M-V in C-PCM": 37.6}, "energy_without_thermal_terms_by_ωB97M-V_kJ_per_mol": -49.8, "centre": "Si2", "centre's_charge": 1.69, "centre's_neighbours": [{"atoms": "Si2–N5", "group": "NH(Si), which leaves", "length_ang": 1.778, "bond_order": 0.69, "charge": -1.17, "hydrogen_bonds_accepted": 1}, {"atoms": "Si2–N1", "group": "NH₂", "length_ang": 1.779, "bond_order": 0.7, "charge": -0.98, "hydrogen_bonds_accepted": 1, "angle_from_the_leaving_atom": 121}, {"atoms": "Si2–N3", "group": "NH₂", "length_ang": 1.856, "bond_order": 0.59, "charge": -1.0, "hydrogen_bonds_accepted": 1, "angle_from_the_leaving_atom": 91}, {"atoms": "Si2–N4", "group": "NH₂", "length_ang": 1.781, "bond_order": 0.7, "charge": -1.0, "hydrogen_bonds_accepted": 1, "angle_from_the_leaving_atom": 118}, {"atoms": "Si2–O7", "group": "O(N)", "length_ang": 1.83, "bond_order": 0.48, "charge": -0.66, "hydrogen_bonds_accepted": 0, "angle_from_the_leaving_atom": 82}]}, {"point": "saddle 2", "what": "Between the two ends of its descents, H18 moves from O10 to N5.", "unstable_mode_per_cm": "943i", "that_mode_mostly_changes": ["O10–H18", "N5–H18"], "free_energy_at_25_C_kJ_per_mol": {"ωB97M-V": 68.1, "PBE0-D3(BJ)": 62.5, "r²SCAN-D4": 56.1, "LC-ωPBE-D3(BJ)": 69.3, "ωB97M-V in C-PCM": 76.1}, "energy_without_thermal_terms_by_ωB97M-V_kJ_per_mol": -9.7, "centre": "Si2", "centre's_charge": 1.69, "centre's_neighbours": [{"atoms": "Si2–N5", "group": "NH₂(Si), which leaves", "length_ang": 2.009, "bond_order": 0.43, "charge": -1.03, "hydrogen_bonds_accepted": 0}, {"atoms": "Si2–N1", "group": "NH₂", "length_ang": 1.768, "bond_order": 0.72, "charge": -1.0, "hydrogen_bonds_accepted": 1, "angle_from_the_leaving_atom": 89}, {"atoms": "Si2–N3", "group": "NH₂", "length_ang": 1.746, "bond_order": 0.78, "charge": -1.03, "hydrogen_bonds_accepted": 0, "angle_from_the_leaving_atom": 90}, {"atoms": "Si2–N4", "group": "NH₂", "length_ang": 1.768, "bond_order": 0.72, "charge": -1.0, "hydrogen_bonds_accepted": 1, "angle_from_the_leaving_atom": 89}, {"atoms": "Si2–O7", "group": "O(N)", "length_ang": 1.798, "bond_order": 0.52, "charge": -0.7, "hydrogen_bonds_accepted": 0, "angle_from_the_leaving_atom": 176}], "other_changing_bonds": [{"atoms": "N5–H18", "length_ang": 1.233, "bond_order": 0.5}, {"atoms": "O10–H18", "length_ang": 1.305, "bond_order": 0.36}]}, {"point": "intermediate 2", "what": "an adduct", "molecules": "Si₂H₁₃N₅O + OH⁻ + 2 H₂O", "free_energy_at_25_C_kJ_per_mol": {"ωB97M-V": 67.8, "PBE0-D3(BJ)": 67.4, "r²SCAN-D4": 63.0, "LC-ωPBE-D3(BJ)": 71.2, "ωB97M-V in C-PCM": 80.8}, "energy_without_thermal_terms_by_ωB97M-V_kJ_per_mol": -16.7, "centre": "Si2", "centre's_charge": 1.71, "centre's_neighbours": [{"atoms": "Si2–N5", "group": "NH₂(Si), which leaves", "length_ang": 2.12, "bond_order": 0.35, "charge": -0.97, "hydrogen_bonds_accepted": 0}, {"atoms": "Si2–N1", "group": "NH₂", "length_ang": 1.758, "bond_order": 0.73, "charge": -1.0, "hydrogen_bonds_accepted": 1, "angle_from_the_leaving_atom": 87}, {"atoms": "Si2–N3", "group": "NH₂", "length_ang": 1.739, "bond_order": 0.79, "charge": -1.04, "hydrogen_bonds_accepted": 0, "angle_from_the_leaving_atom": 87}, {"atoms": "Si2–N4", "group": "NH₂", "length_ang": 1.759, "bond_order": 0.73, "charge": -1.0, "hydrogen_bonds_accepted": 1, "angle_from_the_leaving_atom": 87}, {"atoms": "Si2–O7", "group": "O(N)", "length_ang": 1.767, "bond_order": 0.56, "charge": -0.69, "hydrogen_bonds_accepted": 0, "angle_from_the_leaving_atom": 177}]}, {"point": "saddle 3", "what": "Between the two ends of its descents, Si2–N5 breaks.", "unstable_mode_per_cm": "110i", "that_mode_mostly_changes": ["Si2–N5"], "free_energy_at_25_C_kJ_per_mol": {"ωB97M-V": 57.0, "PBE0-D3(BJ)": 64.4, "r²SCAN-D4": 58.3, "LC-ωPBE-D3(BJ)": 64.9, "ωB97M-V in C-PCM": 61.1}, "energy_without_thermal_terms_by_ωB97M-V_kJ_per_mol": -14.8, "note": "By ωB97M-V, with the thermal terms, it lies under a neighbouring minimum, and so is no barrier from that side.", "centre": "Si2", "centre's_charge": 1.75, "centre's_neighbours": [{"atoms": "Si2–N5", "group": "NH₂(Si), which leaves", "length_ang": 2.52, "bond_order": 0.18, "charge": -1.0, "hydrogen_bonds_accepted": 0}, {"atoms": "Si2–N1", "group": "NH₂", "length_ang": 1.751, "bond_order": 0.73, "charge": -1.02, "hydrogen_bonds_accepted": 1, "angle_from_the_leaving_atom": 82}, {"atoms": "Si2–N3", "group": "NH₂", "length_ang": 1.733, "bond_order": 0.78, "charge": -1.04, "hydrogen_bonds_accepted": 0, "angle_from_the_leaving_atom": 81}, {"atoms": "Si2–N4", "group": "NH₂", "length_ang": 1.719, "bond_order": 0.81, "charge": -1.05, "hydrogen_bonds_accepted": 0, "angle_from_the_leaving_atom": 82}, {"atoms": "Si2–O7", "group": "O(N)", "length_ang": 1.72, "bond_order": 0.62, "charge": -0.68, "hydrogen_bonds_accepted": 0, "angle_from_the_leaving_atom": 176}]}, {"point": "the products' complex", "molecules": "SiH₉N₄O₂⁻ + SiH₅N + 2 H₂O", "free_energy_at_25_C_kJ_per_mol": {"ωB97M-V": 5.1, "PBE0-D3(BJ)": 13.2, "r²SCAN-D4": 5.6, "LC-ωPBE-D3(BJ)": 12.3, "ωB97M-V in C-PCM": 9.7}, "energy_without_thermal_terms_by_ωB97M-V_kJ_per_mol": -77.1, "centre": "Si2", "centre's_charge": 1.73, "centre's_neighbours": [{"atoms": "Si2–N5", "group": "NH₂(Si), which leaves", "length_ang": 3.683, "bond_order": 0, "charge": -1.02, "hydrogen_bonds_accepted": 1}, {"atoms": "Si2–N1", "group": "NH₂", "length_ang": 1.752, "bond_order": 0.74, "charge": -1.02, "hydrogen_bonds_accepted": 0}, {"atoms": "Si2–N3", "group": "NH₂", "length_ang": 1.761, "bond_order": 0.73, "charge": -1.02, "hydrogen_bonds_accepted": 1}, {"atoms": "Si2–N4", "group": "NH₂", "length_ang": 1.775, "bond_order": 0.69, "charge": -0.99, "hydrogen_bonds_accepted": 1}, {"atoms": "Si2–O7", "group": "O(N)", "length_ang": 1.855, "bond_order": 0.46, "charge": -0.66, "hydrogen_bonds_accepted": 1}, {"atoms": "Si2–O11", "group": "OH", "length_ang": 1.788, "bond_order": 0.54, "charge": -0.98, "hydrogen_bonds_accepted": 0}]}], "barrier": {"at_25_C_kJ_per_mol": {"ωB97M-V": 68.1, "PBE0-D3(BJ)": 67.4, "r²SCAN-D4": 63.0, "LC-ωPBE-D3(BJ)": 71.2, "ωB97M-V in C-PCM": 80.8}, "range_over_the_methods_kJ_per_mol": 17.8, "that_range_as_percent_of_ωB97M-V's_barrier": 26, "by_ωB97M-V_it_runs": "from the separate reactants to saddle 2", "its_parts_by_ωB97M-V_kJ_per_mol": {"energy_in_a_vacuum": -25.8, "the_continuum": 16.2, "zero_point_energy": 13.0, "thermal_enthalpy": -8.2, "minus_T_times_entropy": 72.9}, "the_same_rise_by_the_structures'_B3LYP-D4_kJ_per_mol": 79.8}, "rates": [{"celsius": 25, "barrier_by_ωB97M-V_kJ_per_mol": 68.1, "log10_of_the_rate_per_second_with_1_mol_per_L_of_etchant": {"ωB97M-V": 0.9, "PBE0-D3(BJ)": 1.0, "r²SCAN-D4": 1.8, "LC-ωPBE-D3(BJ)": 0.3, "ωB97M-V in C-PCM": -1.4}, "log10_of_the_dilute_rate_constant_from_the_separate_reactants_by_ωB97M-V_L_per_mol_s": 0.9}, {"celsius": 80, "barrier_by_ωB97M-V_kJ_per_mol": 80.9, "log10_of_the_rate_per_second_with_1_mol_per_L_of_etchant": {"ωB97M-V": 0.9, "PBE0-D3(BJ)": 1.1, "r²SCAN-D4": 1.7, "LC-ωPBE-D3(BJ)": 0.5, "ωB97M-V in C-PCM": -0.9}}], "net_reaction": {"about": "That bond's reaction with the neutral reagent, between separate molecules in the continuum with no explicit water, each at 1 mol/L but for water, which is pure. Against eight measured equilibria, ωB97M-V's net reactions are 28 kJ/mol (109%) too favourable for the four in which HF replaces a borate's OH, and 6 (47%) off on average for the rest.", "smiles": "NO + N[Si](N)(N)N[SiH3] >> NO[Si](N)(N)N + N[SiH3]", "free_energy_at_25_C_kJ_per_mol": {"ωB97M-V": -27.7, "PBE0-D3(BJ)": -22.9, "r²SCAN-D4": -29.2, "LC-ωPBE-D3(BJ)": -22.6, "CCSD(T)": -26.0, "ωB97M-V in C-PCM": -28.1}, "energy_without_thermal_terms_by_ωB97M-V_kJ_per_mol": -19.6}, "other_saddles_or_held_points": {"about": "These are the structures' own B3LYP-D4 energies, with no thermal terms, above the reactants' complex. None is on the paths above.", "list": [{"between": ["the reactants' complex", "an adduct"], "is_a_saddle": true, "energy_kJ_per_mol": 62.5, "changing_bonds_ang": ["Si–O 2.77"]}, {"between": ["intermediate 2", "an adduct"], "is_a_saddle": true, "energy_kJ_per_mol": 78.4, "changing_bonds_ang": ["N–H 1.20", "O–H 1.33"]}, {"between": ["an adduct", "an adduct"], "is_a_saddle": true, "energy_kJ_per_mol": 83.9, "changing_bonds_ang": ["N–H 1.19", "O–H 1.35"]}, {"between": ["intermediate 2", "an adduct"], "is_a_saddle": true, "energy_kJ_per_mol": 84.2, "changing_bonds_ang": ["N–H 1.12", "N–H 1.19", "O–H 1.35", "O–H 1.49"]}]}, "starts_in_the_search": 9592, "series": ["Si–NHSiH₃, with NH₂ or OH on the centre, in which what changes is the number of OH groups on the centre", "Si–NHSiH₃, with NH₂ or F on the centre, in which what changes is the number of F groups on the centre", "Si–NHSiH₃, with NH₂ or H on the centre, in which what changes is the number of H groups on the centre", "Si–NHSiH₃, with NH₂ or CH₃ on the centre, in which what changes is the number of CH₃ groups on the centre", "Si–NHSiH₃, with NH₂ or SiH₃ on the centre, in which what changes is the number of SiH₃ groups on the centre", "Si–NHSiH₃, with NH₂ or OSiH₃ on the centre, in which what changes is the number of OSiH₃ groups on the centre", "Si(NH₂)–NHSiH₃, with NH₂ or NHSiH₃ on the centre, in which what changes is the number of NHSiH₃ groups on the centre", "Si(NH₂)₃ bound to N, in which what changes is the group that leaves", "Si(NH₂)₃ bound to SiH₃ through a bridge, in which what changes is the bridge", "Si(NH₂)₃–NHSiH₃ with each etchant"], "structures_ang": {"the separate cluster": ["N -0.501 1.489 0.628", "Si 0.413 0.029 0.599", "N 2.025 0.571 0.354", "N 0.536 -1.035 1.945", "N -0.399 -0.903 -0.616", "Si -1.293 -0.331 -1.976", "H -0.137 2.301 1.121", "H -1.515 1.454 0.710", "H 2.795 -0.093 0.399", "H 2.219 1.297 -0.332", "H -0.263 -1.604 2.216", "H 1.068 -0.753 2.766", "H -0.229 -1.908 -0.598", "H -1.598 -1.494 -2.849", "H -0.539 0.672 -2.774", "H -2.581 0.309 -1.592"], "the reactants' complex": ["N 0.376 -1.141 -2.319", "Si -0.702 0.070 -1.709", "N -0.786 1.291 -2.920", "N -2.101 -0.840 -1.230", "N -0.191 0.904 -0.299", "Si 0.770 2.327 -0.208", "O 0.048 -0.514 2.196", "N 1.473 -0.614 2.168", "O 2.409 -1.558 -0.257", "O -0.691 1.312 3.836", "O -1.093 -2.508 0.927", "H 0.040 -2.100 -2.398", "H 0.969 -0.916 -3.116", "H -0.884 1.025 -3.897", "H -1.288 2.158 -2.738", "H -2.535 -1.437 -1.934", "H -2.833 -0.331 -0.734", "H -0.206 0.364 0.592", "H 0.050 3.534 -0.700", "H 2.037 2.249 -0.989", "H 1.127 2.554 1.217", "H 1.851 0.319 2.373", "H 1.760 -1.189 2.968", "H 2.053 -1.209 0.617", "H 1.703 -1.384 -0.921", "H -0.402 0.557 3.199", "H -0.852 0.877 4.685", "H -1.477 -2.030 0.156", "H -0.623 -1.772 1.436"], "saddle 1": ["N 2.320 -1.281 0.592", "Si 0.862 -0.319 0.619", "N -0.338 -1.565 0.890", "N 1.160 0.779 1.920", "N 0.753 0.401 -0.961", "Si 1.653 -0.031 -2.357", "O -1.368 1.015 0.671", "N -2.106 0.650 1.841", "O -1.222 -2.576 -1.496", "O -2.681 -0.063 -1.320", "O -0.785 3.502 0.719", "H 3.217 -0.825 0.438", "H 2.310 -2.179 0.112", "H -0.009 -2.307 1.510", "H -1.210 -1.190 1.277", "H 2.118 0.863 2.253", "H 0.692 1.680 1.924", "H -0.052 1.001 -1.124", "H 3.113 0.220 -2.214", "H 1.156 0.783 -3.498", "H 1.516 -1.468 -2.737", "H -1.564 0.978 2.649", "H -2.961 1.216 1.850", "H -0.841 -2.243 -0.620", "H -0.487 -2.512 -2.124", "H -2.162 0.346 -0.550", "H -2.235 -0.916 -1.485", "H -1.010 2.493 0.692", "H 0.163 3.548 0.530"], "intermediate 1": ["N -1.853 0.038 -0.282", "Si -0.163 -0.497 -0.437", "N -0.486 -1.980 0.632", "N 0.356 -1.449 -1.850", "N 1.089 0.077 0.687", "Si 1.679 1.692 0.743", "O 0.267 1.053 -1.309", "N -0.529 1.490 -2.406", "O -2.053 1.554 1.983", "O 3.021 -1.551 -1.022", "O -1.353 -1.056 3.056", "H -2.541 -0.691 -0.101", "H -2.175 0.600 -1.070", "H -1.187 -2.614 0.240", "H 0.348 -2.554 0.775", "H -0.028 -2.388 -1.939", "H 0.318 -0.988 -2.758", "H 1.176 -0.440 1.559", "H 2.637 2.071 -0.329", "H 2.467 1.785 2.016", "H 0.657 2.773 0.854", "H 0.103 1.541 -3.212", "H -0.767 2.467 -2.203", "H -1.965 1.039 1.114", "H -1.314 2.181 1.971", "H 2.794 -0.976 -0.267", "H 2.120 -1.618 -1.453", "H -1.034 -1.429 2.166", "H -1.583 -0.130 2.844"], "saddle 2": ["N 1.171 1.017 0.463", "Si -0.535 0.555 0.422", "N -1.755 1.715 -0.040", "N -0.944 -1.126 0.785", "N -0.322 0.034 -1.507", "Si 0.047 1.206 -2.763", "O -0.613 1.016 2.158", "N -1.803 0.653 2.867", "O 2.926 -1.149 0.129", "O 1.278 -1.910 -1.815", "O 1.208 -2.508 1.910", "H 1.532 1.497 -0.359", "H 1.423 1.572 1.279", "H -2.313 2.170 0.677", "H -2.281 1.640 -0.906", "H -1.303 -1.706 0.029", "H -1.594 -1.178 1.571", "H 0.463 -0.909 -1.621", "H 0.435 0.505 -4.015", "H -1.116 2.076 -3.067", "H 1.186 2.049 -2.330", "H -1.485 0.415 3.811", "H -2.341 1.518 2.984", "H 2.395 -1.521 -0.639", "H 2.371 -0.351 0.353", "H -1.211 -0.412 -1.764", "H 0.806 -2.699 -1.513", "H 1.951 -2.140 1.384", "H 0.422 -2.029 1.518"], "intermediate 2": ["N 1.149 1.016 0.482", "Si -0.556 0.588 0.502", "N -1.751 1.725 -0.046", "N -0.956 -1.096 0.816", "N -0.332 0.027 -1.529", "Si 0.049 1.225 -2.782", "O -0.639 1.063 2.202", "N -1.835 0.702 2.905", "O 2.895 -1.187 0.083", "O 1.457 -2.052 -1.891", "O 1.223 -2.501 1.905", "H 1.493 1.519 -0.335", "H 1.445 1.535 1.308", "H -2.306 2.217 0.650", "H -2.292 1.594 -0.896", "H -1.305 -1.669 0.051", "H -1.610 -1.172 1.598", "H 0.369 -0.779 -1.597", "H 0.510 0.538 -4.013", "H -1.164 2.014 -3.087", "H 1.129 2.110 -2.291", "H -1.517 0.425 3.838", "H -2.349 1.577 3.052", "H 2.374 -1.578 -0.708", "H 2.345 -0.391 0.303", "H -1.229 -0.410 -1.774", "H 1.023 -2.876 -1.625", "H 1.950 -2.145 1.344", "H 0.431 -2.019 1.538"], "saddle 3": ["N -1.548 -0.699 1.027", "Si -0.764 0.833 0.707", "N -1.510 1.891 -0.446", "N 0.941 0.937 0.901", "N -0.099 -0.373 -1.403", "Si 0.637 0.603 -2.656", "O -1.099 1.660 2.178", "N -2.486 1.747 2.543", "O 3.416 -0.562 -0.595", "O 1.697 -2.460 -0.477", "O 0.394 -2.629 1.815", "H -1.911 -1.215 0.228", "H -2.309 -0.602 1.701", "H -1.918 1.512 -1.296", "H -2.138 2.593 -0.057", "H 1.605 0.416 0.336", "H 1.286 1.041 1.852", "H 0.510 -1.154 -1.079", "H 1.460 -0.210 -3.593", "H -0.446 1.251 -3.434", "H 1.514 1.639 -2.068", "H -2.510 1.473 3.530", "H -2.701 2.749 2.541", "H 2.764 -1.357 -0.594", "H 3.676 -0.444 -1.519", "H -0.969 -0.801 -1.731", "H 1.887 -3.252 -1.000", "H 0.921 -2.638 0.956", "H -0.301 -1.947 1.633"], "the products' complex": ["N -1.099 -0.083 0.540", "Si 0.340 0.911 0.429", "N 1.174 0.937 -1.122", "N 0.978 1.758 1.853", "N -0.720 -1.026 -2.518", "Si -2.397 -1.044 -2.090", "O 1.260 -0.623 0.922", "N 2.673 -0.499 1.104", "O -0.683 1.078 3.932", "O 0.800 -2.696 -0.743", "O -0.618 2.364 0.019", "H -1.056 -0.993 0.988", "H -1.985 0.371 0.740", "H -1.324 0.473 3.530", "H 2.043 0.422 -1.242", "H 1.913 1.445 2.117", "H 0.256 -2.262 -1.441", "H -0.116 -0.306 -2.085", "H -2.717 -1.967 -0.974", "H -3.104 -1.582 -3.291", "H -2.997 0.284 -1.798", "H 3.112 -0.919 0.276", "H 2.900 -1.140 1.869", "H 0.960 -1.953 -0.100", "H -1.207 2.209 -0.732", "H -0.521 -1.088 -3.517", "H 1.227 1.823 -1.619", "H -0.073 1.332 3.166", "H 0.981 2.775 1.787"]}, "run_times": ["search by a learned potential (OrbMol-v2) plus a model of solvation (29 atoms): 748 s on 32 vCPUs (AMD EPYC).", "convergence of saddles, with the descents to their ends, by B3LYP-D4 in C-PCM water, in PySCF, 8 runs (29 atoms): 296 to 912 s each on 8 vCPUs (AMD EPYC, Intel Xeon).", "relaxation of the lowest candidates by B3LYP-D4 in C-PCM water, in PySCF, 4 runs (29 atoms): 365 to 483 s each on 8 vCPUs (AMD EPYC, Intel Xeon).", "vibrations by B3LYP-D4 in C-PCM water, in PySCF, 8 runs (16 to 29 atoms): 174 to 1,210 s each on 16 vCPUs (AMD EPYC, Intel Xeon).", "def2-TZVPD single points in PySCF, in four functionals in SMD water, and in ωB97M-V also in C-PCM and a vacuum, 18 runs (5 to 29 atoms): 28 to 1,379 s each on 4 vCPUs (AMD EPYC, Intel Xeon).", "search by a learned potential (OrbMol-v2) plus a model of solvation, 3 runs (13 to 16 atoms): 127 to 227 s each on 16 vCPUs (AMD EPYC).", "relaxation of the lowest candidates by B3LYP-D4 in C-PCM water, in PySCF, 5 runs (5 to 16 atoms): 19 to 211 s each on 4 vCPUs (AMD EPYC, Intel Xeon).", "vibrations by B3LYP-D4 in C-PCM water, in PySCF, 4 runs (5 to 14 atoms): 15 to 307 s each on 4 vCPUs (AMD EPYC).", "search by a learned potential (OrbMol-v2) plus a model of solvation, 2 runs (5 to 7 atoms): 22 to 72 s each on 4 vCPUs (AMD EPYC)."]}